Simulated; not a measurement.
{"formula": "V5W3O20", "space_group": "P1", "property": "refractive index and optical absorption", "method": {"name": "r²SCAN+U by independent particles, moved to HSE06's gap, without excitons, local fields, phonons or spin–orbit coupling", "program": "dft", "known_error": "We have no test on magnets, and in our tests on 54 other crystals with direct gaps over 1.2 eV, it missed the refractive index measured below the gap by 3% on average."}, "notes": ["HSE06 can hold up moments and open a false gap in a compound that is really a metal, as many with one d electron or a mixed valence are.", "The onsets share the error of HSE06's gap. In our tests on seven magnetic oxides of Ti or V, HSE06's gap was 0.9 to 2.2 eV wider than the measured one.", "Coordinates of k are in the reciprocal axes of the conventional cell.", "The remaining notes are on the crystal's structure and ground state.", "r²SCAN+U can choose the wrong magnetic order, or give one to a crystal that really has none.", "A U can give moments to a compound with one d electron that really has none, as it does the metal SrVO₃, and VO₂, whose ions really pair."], "caution": "Some of these results are doubtful; see the notes after them.", "values": {"refractive_index_at_long_wavelengths": 2.24, "electronic_permittivity": 5.03, "refractive_index_at_589_nm": 2.41, "refractive_index_at_589_nm_by_polarisation": {"at 55° from c": 2.26, "at 28° from a": 2.37, "at 35° from c": 2.61}, "birefringence_at_long_wavelengths": 0.169, "birefringence_at_589_nm": 0.352, "abbe_number": null, "onset_of_direct_absorption_at_1_per_μm_eV": 1.97, "onset_above_band_gap_eV": 0.21, "onset_of_direct_absorption_at_10_per_μm_eV": 2.17, "direct_absorption_at_589_nm_per_μm": 6.2, "efficiency_of_an_ideal_solar_cell_0.5_μm_thick_by_direct_absorption_percent": 12.0}, "structure": {"cell": {"a": 3.942, "b": 7.429, "c": 12.673, "alpha": 73.14, "beta": 89.31, "gamma": 89.91}, "sites": [["V", "1a", 0, 0, 0], ["V", "1a", 0.0118, 0.5112, 0.9829], ["V", "1a", 0.0206, 0.0081, 0.4862], ["V", "1a", 0.8245, 0.3417, 0.8028], ["V", "1a", 0.8318, 0.8564, 0.2914], ["W", "1a", 0.8414, 0.8564, 0.7863], ["W", "1a", 0.8494, 0.3599, 0.2839], ["W", "1a", 0.9937, 0.5047, 0.5007], ["O", "1a", 0.3986, 0.8546, 0.7892], ["O", "1a", 0.4048, 0.3576, 0.2916], ["O", "1a", 0.4067, 0.0088, 0.9874], ["O", "1a", 0.4238, 0.3529, 0.7936], ["O", "1a", 0.4251, 0.857, 0.29], ["O", "1a", 0.4179, 0.507, 0.9887], ["O", "1a", 0.4264, 0.0067, 0.4909], ["O", "1a", 0.438, 0.5054, 0.4963], ["O", "1a", 0.9097, 0.0988, 0.8083], ["O", "1a", 0.9094, 0.2671, 0.9533], ["O", "1a", 0.915, 0.5886, 0.8207], ["O", "1a", 0.9122, 0.4328, 0.1404], ["O", "1a", 0.9168, 0.7842, 0.9524], ["O", "1a", 0.9157, 0.9225, 0.6413], ["O", "1a", 0.9227, 0.7666, 0.4573], ["O", "1a", 0.9228, 0.2787, 0.4628], ["O", "1a", 0.9239, 0.5837, 0.3253], ["O", "1a", 0.9273, 0.4377, 0.6468], ["O", "1a", 0.9268, 0.9329, 0.1365], ["O", "1a", 0.926, 0.0974, 0.3239]], "relaxed_in": "r²SCAN+U (U = 1 eV on V and 3 eV on W)", "starting_structure": "a calculated one from the Alexandria database"}, "ground_state": {"method": "r²SCAN+U", "program": "dft", "energy_above_hull_meV_per_atom": 26, "magnetic_order": "ferromagnetic", "kind_of_order_is_decided_in_this_method": false}, "notes_on_the_results": {"notes": ["Every transition is moved up by 1.20 eV, which makes the least direct gap 1.95 eV, as in HSE06. The band gap in HSE06 is 1.76 eV, and without a phonon or the flip of a spin nothing is absorbed between the two.", "The transition across r²SCAN+U's least direct gap, at the zone-boundary point k = (0.5, 0, 0), is weak: its Kane energy 2|p|²/m is 0.02 eV, as a mean over polarisations. No transition at that point up to 3.0 eV higher has a mean Kane energy of 1 eV.", "Some polarisation reaches 1 per μm at 1.95 eV, but from 2.30 to 2.74 eV none does, and only at 3.26 eV do they all. The first polarisation lies nearly perpendicular to the ab plane and the last at 5° from a, 86° apart. In between, the strongest absorption falls back to 0.00 per μm, at 2.42 eV.", "Up to 9 eV, the mean ε₂, smoothed, has peaks of 1.7 at 2.2 eV, 1.7 at 3.4 eV and 7.7 at 6.6 eV.", "Light of 589 nm lies above the direct gap, so the index there is the real part of a complex one, which we haven't tested and which can change fast with the wavelength. The mean index doesn't rise from 656 nm to 486, where it is 2.44 and 2.29, so it has no Abbe number.", "Sunlight (AM1.5G) offers 20.7 mA/cm² above the band gap of 1.76 eV, of which a film 500 nm thick on a mirror, with no reflection at its front, absorbs 9.1 by direct transitions. With only the radiative loss of a perfect absorber with that gap, a film's efficiency would be 12.0%. That is as uncertain as the absorption near the edge.", "The shift exceeds the gap that it corrects, so the strength of the absorption near the edge is uncertain. Where that absorption is strong, the index is uncertain too, even at long wavelengths. In a magnet one shift for all transitions is crude, and those within an ion's own shell, which colour many such crystals, are missing. If p, d or f levels of W form a band edge, spin–orbit coupling mixes them, which can brighten a weak or forbidden transition, though not one that parity forbids, and can shrink the spread between polarisations.", "A weaker band lies below the main absorption, and the onset at 1 per μm may be either's.", "The remaining notes are on the crystal's structure and ground state.", "The magnetic order is undecided, since the lowest states are too close to rank with confidence.", "The gap depends on the order: in r²SCAN+U and on the same k-points, another state, with opposed spins and no net moment, has a gap that is 0.13 eV wider."]}, "run_times": {"this_property": ["HSE06 single point with band energies (28 atoms, 24 k-points, bands at 3 k-points, spin-polarised): 2.8 min on 16 vCPUs (AMD EPYC).", "r²SCAN+U single point with independent-particle optics, 2 runs (28 atoms, 144 k-points, spin-polarised): 4.6 min (1 k-point for the optics, 76 empty bands) and 32 min (119 empty bands) on 16 vCPUs (AMD EPYC).", "Together these used 10 vCPU-hours."]}}